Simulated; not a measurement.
{"formula": "PrZnSbO", "space_group": "P4/nmm", "property": "band gap", "method": {"name": "HSE06, without phonons or spin–orbit coupling", "program": "our DFT code", "known_error": "We have no test on a narrow gap among heavy atoms with 4f electrons in the core, and in our tests on 56 compounds of Tl, Pb or Bi, HSE06 without spin–orbit coupling missed the measured gap by 0.5 eV on average, and was usually too wide."}, "notes": ["Real 4f levels can lie within the gap, and absorb light below it.", "Coordinates of k are in the reciprocal axes of the conventional cell.", "The remaining notes are on the crystal's structure and ground state.", "Pr is calculated as trivalent, with its 4f electrons held in the core, so their moment and levels are left out. Its PAW file is pslibrary's, regenerated with an added f projector that was set by agreement with VASP.", "The ground state's band edges weren't searched for again with spin–orbit coupling, so its gap with that may be too wide. The ground state's two gaps alone don't show whether spin–orbit coupling has inverted the bands.", "The ground state's values with spin–orbit coupling are our DFT code's without it, plus the changes that VASP finds in r²SCAN, since our DFT code can't add it with our PAW files that hold 4f electrons in the core."], "caution": "Some of these results are doubtful; see the notes after them.", "values": {"band_gap_eV": 0.75, "gap_type": "direct", "valence_top_at": "Γ", "conduction_bottom_at": "Γ", "least_direct_gap_eV": 0.75, "band_gap_with_spin_orbit_eV": null}, "structure": {"origin_choice": 2, "cell": {"a": 4.198, "c": 9.61}, "sites": [["Pr", "2c", 0.25, 0.25, 0.3811], ["Zn", "2a", 0.75, 0.25, 0], ["Sb", "2c", 0.25, 0.25, 0.821], ["O", "2b", 0.75, 0.25, 0.5]], "relaxed_in": "r²SCAN", "starting_structure": "a calculated one from the Materials Project"}, "ground_state": {"method": "r²SCAN", "program": "our DFT code", "energy_above_hull_meV_per_atom": 0, "band_gap_eV": 0.38, "band_gap_with_spin_orbit_eV": 0.15, "magnetic_order_without_4f_moments": "none"}, "notes_on_the_results": {"notes": ["The valence bands are as high at a point near k = (0.14, 0, 0), to within 0.01 eV.", "The gap with spin–orbit coupling isn't calculated, since our PAW files with 4f electrons in the core are only scalar-relativistic. The change that VASP finds in the ground state's gap can't stand in for it, since that gap is closed or may be inverted.", "Spin–orbit coupling, which is left out, may narrow this gap, or close or invert one so narrow."]}, "run_times": {"this_property": ["Our DFT code, HSE06 single point with band energies, 2 runs (8 atoms, 147 k-points): 64 s (bands at 1 k-point) and 1.8 min (bands at 3 k-points) on 16 vCPUs (AMD EPYC)."]}}